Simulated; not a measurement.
{"material": "amorphous In₂O₃", "defect": "La in place of In", "method": "These results are calculated by density functional theory, in the hybrid HSE06 unless a key names another functional. The film is modelled by 6 periodic cells, with no surface, which were chosen from 8 for a low energy and a wide gap. First the learned potential PET-MAD-S 1.6 quenched them from the melt at about 60 K/ps, with springs to keep hot anions from pairing. r²SCAN then aged each by keeping whichever of over 100 local disturbances lowered it, and r²SCAN+rVV10 relaxed it to zero stress. Plain r²SCAN then relaxed its atoms once more. Each site is a random In atom of a cell. The film only relaxes about the defect, and isn't melted or annealed with it, so an impurity that was there during growth may be bonded otherwise. Our plane-wave PAW DFT code relaxed each charge at fixed volume and spin, first in r²SCAN (500 eV) from distorted starts and from the neighbouring charges' structures, and then in HSE06 (450 eV) from the best of those, at the k-point (¼, ¼, ¼), with Γ too for the band edges. Spin–orbit coupling and zero-point motion are left out. Charged cells have Kumagai and Oba's correction, and vertical levels that of Gake et al., both in our own code, with the film's dielectric constants from perturbation theory in r²SCAN, at Γ in one to three of its cells.", "known_error": "In our tests, mostly on vacancies, H and main-group guests in oxides and nitrides, a site's thermodynamic level in HSE06 moved by 0.05 eV in VASP at the same structures (root mean square), by 0.2 in a cell four times as large, and by 0.2 with 60% more starts, which moved a mean of six sites by 0.1. Most hardly moved, and a few by 1 eV or more. Those starts moved HSE06's vertical levels by 0.4 eV, and formation energies in both HSE06 and r²SCAN by 0.2, apart from two sites in Si₃N₄. Where we compared them, HSE06's gaps of such cells lay from about 1.5 eV under measured ones (SiO₂ and AlN) to about 1 over (Nb₂O₅), so whether a level near an edge is in a real film's gap isn't settled.", "check_against_measurements": "In HSE06, eleven vertical levels in amorphous oxides were 0.9 eV from measured absorption, photoemission and detrapping energies (root mean square), which misses our bar of 0.6, though an absorption also has the attraction that these leave out. The error in a change was 1.2 eV, against 2.1 for predicting none. HSE06's thermodynamic levels in two silicate glasses failed against redox potentials in melts: under 80% of pairs were in order, and changes were worse than predicting none. A melt compensates each charge and these cells don't, and the errors follow the defect's charge, by about 1 eV for each unit.", "definitions": "A level is the Fermi level at which two relaxed charges are equal in energy, whatever barrier lies between them. A vertical level keeps the atoms of its first charge, and has no attraction between electron and hole. Each method's edges are its own highest filled and lowest empty levels of the same cell with nothing added. They can be tail states, and they and the film's own traps can lie on the miscoordinated atoms that a fast quench leaves. U is the level at which a charge gains an electron less that at which it loses one. It is given only at sites where every carrier is on or beside the defect, and the spin on the La changes in both steps with no bond between anions made or broken, so its mean needn't be the difference of the mean levels. A carrier counts as spread if under about half of it lies in a sphere of 15 atoms' volume. So small a cell can't hold a shallow, hydrogen-like state. A state with no unpaired electron is spin-restricted. Each method has its own state of each charge, which is the lowest that it found, except that one with a spread carrier has to be 0.7 eV lower to count, and one with a carrier trapped elsewhere 0.5 eV. Charges that weren't tried can be lower, as the film itself can trap further carriers. A bond is any contact within 0.45 Å of the covalent radii's sum that no third atom bridges at over 80°. Formation energies have the Fermi level at the method's own valence edge, and exchange atoms with double hcp La and tetragonal In. They leave out what the glass itself gained, where undoing the defect shows a gain. If the La held all the change, its formal valence would be the charge plus 3. An atom's spin or share is that in its Voronoi cell.", "charges_tried": ["+1", "0", "−1"], "site": "1 of 6", "place_angstrom": [3.84, 1.33, 7.13], "bonds_of_the_In_that_was_there_in_r2scan": "O at 2.11, O at 2.14, O at 2.15, O at 2.18, O at 2.23, O at 2.29 Å", "the_host_cells_atoms_by_number_of_bonds_in_r2scan": {"In": {"5": 13, "6": 28, "7": 1}, "O": {"3": 12, "4": 51}}, "structure_before_relaxing_made_from_the_r2scan_host": {"lattice_angstrom": [[11.032, 0.12, -0.12], [0.121, 11.403, -0.137], [-0.122, -0.139, 10.785]], "positions_angstrom": {"In1": [1.84, 6.7, 9.29], "In2": [9.65, 4.87, 6.31], "In3": [7.88, 2.33, 7.94], "In4": [6.54, 10.0, 7.52], "In5": [6.27, 4.1, 5.9], "In6": [9.14, 10.82, 5.7], "In7": [10.49, 5.0, 2.98], "In8": [1.48, 9.78, 8.03], "In9": [4.71, 3.44, 9.56], "In10": [9.07, 2.32, 4.21], "In11": [7.63, 8.54, 10.56], "In12": [1.3, 7.07, 5.53], "In13": [3.9, 9.38, 10.35], "In14": [7.4, 5.58, 8.67], "In15": [5.98, 8.79, 2.44], "In16": [9.4, 11.39, 9.0], "In17": [10.43, 6.89, 0.0], "In18": [6.09, 0.4, -0.04], "In19": [8.51, 10.86, 2.52], "In20": [4.2, 5.75, 4.13], "In21": [5.63, 0.68, 4.68], "In22": [3.38, 11.33, 2.55], "In23": [8.11, 2.72, 0.98], "In24": [0.84, 10.87, 4.02], "In25": [10.73, 3.53, 9.24], "In26": [0.56, 1.65, 6.93], "In27": [2.47, 4.25, 6.71], "In28": [9.64, 7.98, 3.02], "In29": [0.61, 9.61, 0.47], "In30": [5.18, 3.11, 2.17], "In31": [4.46, 6.92, 7.6], "In32": [0.08, 1.75, 1.26], "In33": [7.37, 5.61, 2.56], "In34": [3.83, 9.44, 5.34], "In35": [2.07, 2.82, 3.87], "In36": [2.38, 7.63, 2.38], "In37": [2.73, 0.99, 10.05], "In38": [7.23, 7.51, 5.22], "In39": [9.63, 8.28, 7.76], "In40": [2.28, 4.39, 0.65], "In41": [5.04, 6.34, 0.45], "O42": [11.32, 8.32, 9.04], "O43": [1.25, 2.34, 10.48], "O44": [8.19, 3.18, 5.94], "O45": [7.68, 1.35, 9.94], "O46": [2.03, 0.44, 7.96], "O47": [2.35, 4.81, 4.66], "O48": [10.49, 6.82, 6.45], "O49": [4.59, 5.3, 6.25], "O50": [3.22, 8.25, 8.75], "O51": [1.77, 9.74, 2.3], "O52": [2.76, 11.08, 4.61], "O53": [3.21, 3.07, 8.21], "O54": [5.43, 2.2, 6.05], "O55": [7.74, 0.29, 7.35], "O56": [4.25, 8.27, 1.21], "O57": [9.4, 1.28, 2.34], "O58": [3.17, 7.62, 4.33], "O59": [4.07, -0.02, 0.77], "O60": [2.27, 2.23, 5.83], "O61": [5.77, 9.8, 9.49], "O62": [5.76, 6.7, 9.25], "O63": [0.51, 6.91, 3.53], "O64": [2.31, 6.27, 7.27], "O65": [6.32, 3.76, 8.32], "O66": [4.71, 1.2, 9.24], "O67": [3.56, 5.47, -0.8], "O68": [9.75, 8.83, 0.98], "O69": [7.11, 10.25, 1.09], "O70": [8.75, 7.01, 9.4], "O71": [9.45, 6.16, 1.63], "O72": [8.15, 9.0, 6.35], "O73": [1.39, 7.55, 0.58], "O74": [6.29, 4.51, 0.84], "O75": [9.89, 3.36, 0.29], "O76": [3.86, 2.96, 0.55], "O77": [7.71, 0.51, 4.41], "O78": [5.44, 8.33, 6.4], "O79": [8.49, 3.82, 2.78], "O80": [10.48, 10.32, 7.35], "O81": [6.51, 1.6, 1.68], "O82": [0.45, 3.77, 7.38], "O83": [7.8, 9.0, 3.48], "O84": [1.85, 9.01, 6.16], "O85": [5.81, 4.33, 3.77], "O86": [10.61, 3.81, 4.65], "O87": [10.48, 0.92, 5.24], "O88": [7.49, 5.86, 6.55], "O89": [0.61, 5.17, 10.15], "O90": [10.02, 1.73, 8.23], "O91": [4.06, 1.83, 3.42], "O92": [5.01, 10.98, 6.34], "O93": [8.71, 6.36, 4.12], "O94": [8.34, 9.6, 8.96], "O95": [6.86, 7.3, 1.11], "O96": [2.03, 10.34, 10.03], "O97": [5.9, 6.99, 3.65], "O98": [10.11, 9.96, 3.85], "O99": [1.35, 1.07, 2.79], "O100": [1.04, 3.75, 2.24], "O101": [5.05, 10.3, 3.54], "O102": [3.52, 5.69, 2.01], "O103": [8.98, 4.29, 8.34], "O104": [10.66, 11.5, -0.05], "La105": [3.84, 1.33, 7.13]}}, "gap_in_hse06_ev": 2.2, "gap_in_r2scan_ev": 1.18, "levels": [{"charges": "+1/0", "above_valence_edge_in_hse06_ev": 0.55, "below_conduction_edge_in_hse06_ev": 1.65, "above_valence_edge_in_r2scan_ev": -0.05, "notes_on_hse06": ["Here the spin changes on the atoms beside the La, and hardly on the La itself."]}, {"charges": "0/−1", "above_valence_edge_in_hse06_ev": null, "below_conduction_edge_in_hse06_ev": null, "notes_on_hse06": ["Here there is no value, as a carrier is spread over the cell at charge −1."]}], "vertical_levels": [{"from_charge": "+1", "to_charge": "0", "above_valence_edge_in_hse06_ev": 1.88, "below_conduction_edge_in_hse06_ev": 0.32}], "states_in_hse06": [{"charge": "+1", "unpaired_electrons": 1, "carriers": "on or beside the defect", "lowest_of_the_charges_tried_at_fermi_levels": "below 0.55 eV", "formation_energy_in_r2scan_ev": -4.01, "correction_included_in_hse06_ev": 0.24, "bonds_of_the_added_La": "O at 2.32, O at 2.34, O at 2.36, O at 2.37, O at 2.48, O at 2.56, O at 2.65 Å", "atoms_with_most_spin": [{"atom": "O54", "spin": 0.82, "from_the_added_atom_angstrom": 2.5, "bonds": "In at 2.14, In at 2.18, La at 2.48 Å"}, {"atom": "O91", "spin": 0.14, "from_the_added_atom_angstrom": 3.4, "bonds": "In at 2.12, In at 2.14, In at 2.14 Å"}], "other_minima": [{"uncorrected_energy_over_this_in_hse06_ev": 0.15, "unpaired_electrons": 1}], "unpaired_electrons_tried_in_either_method": [1], "starts": {"HSE06": 3, "r²SCAN": 15}, "largest_force_ev_per_angstrom": 0.022, "relaxed_positions_of_atoms_that_moved_over_0.15_angstrom": {"In5": [6.37, 4.22, 5.84], "In7": [10.34, 5.06, 2.88], "In11": [7.32, 8.48, 10.35], "In17": [10.41, 7.08, -0.02], "In19": [8.73, 10.72, 2.32], "In21": [5.88, 0.42, 4.42], "In29": [0.68, 9.72, 0.61], "In35": [1.56, 3.05, 4.0], "O46": [1.84, 0.41, 8.03], "O47": [2.29, 4.92, 4.76], "O51": [1.85, 9.83, 2.4], "O52": [2.85, 11.13, 4.78], "O54": [5.66, 2.21, 5.66], "O60": [2.09, 2.34, 5.8], "O68": [9.85, 9.04, 1.18], "O71": [9.41, 6.3, 1.57], "O77": [7.89, 0.42, 4.28], "O91": [4.37, 1.67, 3.57], "O92": [5.35, 10.86, 6.08], "O101": [4.97, 10.16, 3.45], "La105": [3.77, 1.16, 6.88]}}, {"charge": "0", "unpaired_electrons": 0, "lowest_of_the_charges_tried_at_fermi_levels": "above 0.55 eV", "formation_energy_in_r2scan_ev": -4.06, "bonds_of_the_added_La": "O at 2.34, O at 2.34, O at 2.34, O at 2.38, O at 2.42, O at 2.54, O at 2.73 Å", "unpaired_electrons_tried_in_either_method": [0], "starts": {"HSE06": 2, "r²SCAN": 8}, "largest_force_ev_per_angstrom": 0.016, "relaxed_positions_of_atoms_that_moved_over_0.15_angstrom": {"In7": [10.34, 5.05, 2.88], "In11": [7.33, 8.47, 10.36], "In17": [10.42, 7.07, -0.02], "In19": [8.7, 10.73, 2.35], "In21": [5.87, 0.6, 4.59], "In29": [0.68, 9.73, 0.59], "In35": [1.6, 3.05, 3.98], "O46": [1.84, 0.43, 8.03], "O47": [2.29, 4.94, 4.75], "O51": [1.86, 9.84, 2.38], "O52": [2.84, 11.13, 4.77], "O54": [5.82, 2.13, 6.08], "O60": [2.1, 2.35, 5.8], "O68": [9.85, 9.04, 1.16], "O71": [9.42, 6.29, 1.56], "O77": [7.87, 0.43, 4.28], "O91": [4.35, 1.7, 3.55], "O92": [5.3, 10.82, 6.16], "O100": [0.95, 3.85, 2.18], "La105": [3.82, 1.23, 6.9]}}, {"charge": "−1", "unpaired_electrons": 1, "carriers": "some spread over the cell", "bonds_of_the_added_La": "O at 2.31, O at 2.35, O at 2.36, O at 2.38, O at 2.42, O at 2.53, O at 2.68 Å", "atoms_with_most_spin": [{"atom": "In9", "spin": 0.02, "from_the_added_atom_angstrom": 3.5, "bonds": "O at 2.02, O at 2.06, O at 2.10, O at 2.24, O at 2.34 Å"}], "unpaired_electrons_tried_in_either_method": [1], "starts": {"HSE06": 2, "r²SCAN": 9}, "largest_force_ev_per_angstrom": 0.044, "relaxed_positions_of_atoms_that_moved_over_0.15_angstrom": {"In11": [7.32, 8.47, 10.37], "In17": [10.42, 7.06, 0.01], "In19": [8.72, 10.72, 2.37], "In21": [5.86, 0.6, 4.51], "In24": [0.96, 10.86, 4.18], "In29": [0.69, 9.71, 0.63], "O46": [1.82, 0.43, 8.04], "O51": [1.88, 9.77, 2.42], "O52": [2.9, 11.16, 4.74], "O54": [5.58, 2.18, 5.77], "O60": [2.05, 2.32, 5.79], "O68": [9.87, 9.0, 1.19], "O77": [7.89, 0.43, 4.31], "O91": [3.95, 1.94, 3.36], "O92": [5.34, 10.83, 6.1], "O98": [10.25, 9.91, 3.95], "La105": [3.81, 1.2, 6.89]}}]}